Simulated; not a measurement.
{"formula": "Ba8Pt3Ag", "space_group": "R-3m", "property": "Bader charges", "method": {"name": "r²SCAN+rVV10, with Bader's analysis of the density", "program": "our DFT code", "known_error": "In our tests on over 100 crystals, our DFT code's and VASP's mean charges of an element differed by 0.01 e in the median, and by about 0.3 e at most, in perchlorates, where our DFT code's match a calculation with all the electrons."}, "notes": ["Sites are numbered by element in the order of the structure's list, and are given only where an element's atoms differ by 0.05 e or more.", "A Bader charge is not an oxidation state: in a salt it's usually smaller, and in an alloy it also counts how the atoms share the space.", "Our own script averages the atoms' charges, and gives any maximum of the density on a bond between two like atoms of a non-metal or metalloid to those atoms.", "The values leave out spin–orbit coupling."], "caution": "Some of these results are doubtful; see the notes after them.", "values": {"mean_charges_e": null}, "structure": {"cell": {"a": 9.245, "c": 22.005}, "sites": [["Ba", "6c", 0, 0, 0.2434], ["Ba", "18h", 0.1582, 0.8418, 0.0894], ["Pt", "9d", 0.5, 0, 0.5], ["Ag", "3b", 0, 0, 0.5]], "relaxed_in": "r²SCAN+rVV10", "starting_structure": "a calculated one from the Alexandria database"}, "ground_state": {"method": "r²SCAN+rVV10", "program": "our DFT code", "energy_above_hull_meV_per_atom": 25, "magnetic_order": "ferromagnetic", "kind_of_order_is_decided_in_this_method": false}, "notes_on_the_results": {"notes": ["A run for this analysis departs from the ground state's: a moment differs by 0.52 μB. So one of the two isn't converged, or they are in different states. For that reason its figures, which follow, don't count as the crystal's values.", "Bader charges, in e, as each element's mean: Ba +0.86, Pt −1.81 and Ag −1.38.", "The density has maxima away from the nuclei, whose 0.09 electrons per formula unit belong to no atom.", "Where an element's atoms differ, their charges by site are: Ba1 +0.90 and Ba2 +0.85.", "The atoms' regions have mean volumes, in Å³, of: Ba 44.8, Pt 44.5 and Ag 48.0.", "The remaining notes are on the crystal's structure and ground state.", "The magnetic order is undecided, since no order with opposed spins was tried. DFT often gives a metal weak moments that the real one lacks, so this one's may not be real."]}, "run_times": {"this_property": ["Our DFT code, r²SCAN+rVV10 single point with Bader charges (12 atoms, 243 k-points, spin-polarised): 1.7 min on 16 vCPUs (AMD EPYC)."]}}